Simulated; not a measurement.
{"film": "amorphous In–Ga–Zn oxide (In:Ga:Zn = 3:2:1)", "defect": "one added H", "series": "Added H atoms in amorphous In–Ga–Zn oxide (In:Ga:Zn = 3:2:1), from site to site", "method": "Plane-wave PAW DFT in our DFT code, at the one k-point (¼, ¼, ¼) and at the film's own fixed lattice. r²SCAN found the structures, with the middle of a smooth cutoff at 330 eV in the searches and then at 540 eV. HSE06, DD-PBE0 and HISS are single points at those structures, at 510 eV. DD-PBE0 has 1/ε∞ = 0.267 of exact exchange, by the film's calculated ε∞, and HISS is a double range-separated hybrid. An even number of electrons was relaxed without spin, and then tested for a lower magnetic state in r²SCAN, but in the hybrids only at saddles with a narrow gap. \"HSE06, relaxed\" is no single point, but has each structure converged again in HSE06. At each charge DFT relaxed starting structures about the site, and for a full shell that stayed there a learned potential proposed more. The lowest form at the site was taken, which needn't be the lowest in the cell. Where hops were searched, it then settled, step by step, into any lower minimum that it reaches with its electrons kept, either over less than 0.2 eV or, if that minimum is no hop away, by a way no higher than its lowest hop. Values are for the settled form unless they say otherwise. H was searched throughout one sphere, of radius 3.5 Å about an O, so its forms lie at different places. At +1 it's a hydroxyl. At −1 it was searched as H⁻ on metal, and separately as a hydroxyl beside two electrons that metals trap within 4.2 Å of the H, and a level takes the lower of those in each method unless it says otherwise. That second search mostly began by drawing two metals together as the O between them made way. It had no learned potential, hops or settling, so how fast its form arises is unknown, and charge 0 wasn't started from it. A formation energy has the Fermi level at the conduction edge, counts O from ½O₂ and H from ½H₂ at rest, and has Kumagai and Oba's correction for a charge's images. A level (q/q′) is the Fermi level at which those charges tie. Levels are counted from the same method's conduction edge in the perfect cell, with its atoms at rest, so a negative one is in the gap and a positive one in the band. That edge is at Γ, from a 2×2×2 mesh. Electrons that spread over more than a quarter of the atoms are the band's, and give no value. Atoms' shares and charges, lengths and harmonic wavenumbers are r²SCAN's. A free energy adds the ideal gas and three modes for each atom that comes or goes, and no other change in the film's vibrations or edges. To see whether the glass itself had relaxed, each full shell's form was undone, with any missing O put back in the best of up to 25 holes. A form one hop away wasn't, and may include such a gain. It's the end of one of the lowest few hops, and others may end lower. In, Ga and Zn count as bonded to O within 2.65, 2.35 and 2.5 Å, and to H within 2.45, 2.2 and 2.25. A bond to O is broken or made if it passes that by 0.15 Å on both sides. Coordinates are in Å from the O, the vacant site, the H or the middle of two H.", "film's_making": "The film is modelled by 8 cubic, periodic and stoichiometric cells of 174 atoms, with no surface and no hydrogen of their own. A learned potential cooled each from a melt, at 10 K/ps from 1,900 to 700 K, at no pressure. r²SCAN relaxed the cells to zero pressure, though a cube keeps a shear stress of about 1 GPa, and aged them: it put a vacancy (neutral, and +2) or a proton at each O, or a hydride beside each metal atom, relaxed, undid that and relaxed again, and kept any form that was over 0.04 eV lower with no O–O or metal–metal bond. A wider search can still find lower ones. A sputtered or ALD film isn't made so, and its structure may differ.", "known_errors": "At 34 sites r²SCAN's search was repeated with twice the effort and another seed. Of their 60 forms, 49 kept their energy within 0.05 eV. Seven came out lower, by up to 0.4 eV (about 30% of r²SCAN's gap), and four higher, by up to 0.75. Forms in five compositions were relaxed again in cells eight times as large, in r²SCAN at the lower cutoff and with no new search. Some bare vacancies then gave their electrons to the band, and fell by 0.4 to 1.5 eV (30% of r²SCAN's gap or more), so the small cell can hold forms that a film wouldn't. They were all three neutral ones whose filled level lay within 0.3 eV of the conduction edge, three of 13 from there to 0.7, and seven of nine at +1 within 0.6, but none of 13 deeper forms. With electrons kept at the defect, 39 levels moved by 0.05 eV (root mean square; 4% of that gap), and 81 formation energies by 0.06, but 20 others, in which more than five atoms move over 0.5 Å, by 0.18 (15%). At the same structures, 16 r²SCAN levels differed in VASP by 0.04 eV, and 40 formation energies by 0.07 (root mean squares; 3 and 5% of the gap). From each method's conduction edge, 29 levels lay on average 0.57 eV higher in r²SCAN than in the RPA with G₀W₀'s edge, and 0.40 higher in HSE06 (19 and 14% of G₀W₀'s gap). DD-PBE0's and HISS's differed from the RPA's by 2 and 5% of it (root mean squares), though their gaps are 17% wider. Those tests were made before the hydroxyl was searched at −1. With about twice the starts its energy stayed within 0.05 eV at 17 of 24 sites, fell at six, by up to 0.3 eV (about 25% of r²SCAN's gap), and rose at one, by 0.4. A site then also starts from the whole cell's other minima, which lowered about one in eight, by a median of 0.3 eV and up to 1.2. Others may be missed by as much. In cells eight times as large, 20 forms with two electrons trapped beside one H were relaxed again too. Five of the nine whose filled level lay over r²SCAN's conduction edge or within 0.3 eV of it gave them to the band, but none of 11 deeper ones. With their electrons kept, their levels moved by 0.05 eV (root mean square; 3% of r²SCAN's gap). With the hydroxyl, 13 r²SCAN levels differed in VASP by 0.02 eV (2% of the gap), and 11 lay on average 0.57 eV over the RPA's, HSE06's 0.36 over, DD-PBE0's 0.04 under and HISS's 0.06 over (19, 12, 1 and 2% of G₀W₀'s gap). The correction for images puts its whole charge at the H, which by a model of two point charges lowers its level by about 0.02 eV.", "lab_check": "We found no measured thermodynamic level or formation energy of this defect in an amorphous film, so those and their trends with composition are unchecked. r²SCAN and HSE06 make H a shallow donor in crystalline ZnO, In₂O₃ and β-Ga₂O₃, as H or muonium is observed to be, while DD-PBE0 and HISS put its (+1/−1) level 0.3 eV under β-Ga₂O₃'s conduction edge. In dense amorphous InGaZnO₄ each method makes the lowest H⁺ stabler than the lowest H⁻ up to the conduction edge, in all eight cells, and in HSE06 no neutral atom was stable at any of 58 sites, as measured carriers and muons imply. A hydroxyl beside two trapped electrons, which was searched after that check, is stabler than the cell's lowest H⁺ at the edge in one of them in DD-PBE0 and HISS, and in none in r²SCAN or HSE06. With no bar set, H⁻'s filled level there (at the 50 or so sites where it stood out from the valence band) was on average 27% shallower in HSE06 than a measured state that grows with H but may be OH's, and 3 to 6% deeper in HISS and DD-PBE0. Five of hydrogen's harmonic wavenumbers in crystalline ZnO and In₂O₃ were 5.3% from measured ones in r²SCAN (root mean square, with the stretches' anharmonicity taken out), which just misses our bar of 5%. HSE06's gap of amorphous InGaZnO₄ is 21% under measured ones, and DD-PBE0's and HISS's are 8 to 9% over.", "cell": {"atoms": "In36 Ga24 Zn12 O102", "side_Å": 13.08, "film's_density_g/cm³": 6.15}, "site": "cell 8, site 129, an O that was chosen at random, apart from its cell's others", "cell's_gap_eV": {"r²SCAN": 1.42, "HSE06": 2.54, "DD-PBE0": 3.39, "HISS": 3.45, "HSE06, relaxed": 2.6}, "calculated_static_permittivity_in_the_correction": 14.0, "charges": [{"charge": "+1", "starting_structures": "61, of which 7 went to another place or bonding", "hydrogen_is": "a hydroxyl", "hydrogen": [{"nearest_O_Å": 1.0, "next_O_Å": 1.67, "between_those_O_Å": 2.66, "nearest_O's_metals": "Ga at 1.90 Å (4 O), Zn at 2.00 Å (5 O)", "Bader_charge_e": 0.62}], "from_the_chosen_site_Å": 2.62, "film's_change": {"furthest_move": "O by 0.54 Å", "move_over_0.5_Å": "1 O", "bonds_broken": "2 In–O"}, "atoms_within_3.5_Å_xyz": "H 0.00 0.00 0.00; O 0.02 1.00 -0.02; O 0.18 -1.64 -0.27; Ga 1.85 1.20 0.44; Ga -1.00 -1.43 -1.68; Zn -1.77 1.52 -0.77; O -1.55 -0.63 2.02; O 1.71 0.21 2.01; O -2.42 -0.41 -1.16; In -0.09 0.91 2.85; In -0.67 -2.54 1.48; O 2.82 0.74 -1.03; O -0.04 -0.67 -3.10; Zn -3.17 -0.56 0.86; Zn 1.84 -2.76 -0.54; In 1.95 -0.18 -2.86", "H's_wavenumbers_cm⁻¹": [3024, 1310, 870], "formation_energy_eV": {"r²SCAN": -0.79, "HSE06": -0.63, "DD-PBE0": -0.26, "HISS": -0.22, "HSE06, relaxed": -0.59}, "of_which_the_images'_correction_in_r²SCAN_eV": 0.11, "to_add_for_a_free_energy_eV": {"for its H, against 0.05 bar of H₂": {"100 °C": 0.44}}}, {"charge": "0", "searched_without": "any start from the hydroxyl beside trapped electrons, which with one electron may be a form too, and the lowest", "starting_structures": "2, of which 2 gave electrons to the conduction band", "no_form": "r²SCAN found none here, and the hybrids weren't tried."}, {"charge": "−1", "searched_as": "H⁻ on metal", "starting_structures": "45, of which 9 went to another place or bonding and 19 gave electrons to the conduction band", "hydrogen_is": "H on metal", "hydrogen": [{"nearest_O_Å": 2.389, "its_metals": "In at 1.86 Å (4 O), In at 2.17 Å (5 O)", "Bader_charge_e": -0.47}], "from_the_chosen_site_Å": 3.46, "film's_change": {"furthest_move": "O by 1.15 Å", "move_over_0.5_Å": "3 O and 1 In", "bonds_broken": "2 In–O", "bonds_made": "2 In–O and 1 Zn–O"}, "atoms_within_3.5_Å_xyz": "H 0.00 0.00 0.00; In -0.73 0.62 1.60; In -0.73 0.78 -1.89; O -1.62 -1.18 -1.30; O 1.38 0.99 -1.84; O -0.03 2.39 0.87; O 1.69 -2.00 0.40; In 2.25 -0.82 -1.21; O 2.59 0.37 0.77; O 0.02 -1.24 2.49; In -0.30 -2.79 -0.32; Ga 1.90 -0.97 2.02; O -2.63 -0.15 1.35; O -2.46 1.46 -0.96; In 1.67 2.56 -0.39; Ga -3.14 -0.54 -0.37; O 0.75 -2.37 -2.18", "H's_wavenumbers_cm⁻¹": [1380, 841, 766], "highest_filled_Kohn–Sham_level_with_over_8%_on_H,_where_near_or_over_the_valence_edge_eV": {"r²SCAN": -1.02, "HSE06": -1.85, "DD-PBE0": -2.68, "HISS": -2.64, "HSE06, relaxed": -1.91}, "formation_energy_eV": {"r²SCAN": 1.77, "HSE06": 1.59, "DD-PBE0": 1.21, "HISS": 1.23, "HSE06, relaxed": 1.54}, "of_which_the_images'_correction_in_r²SCAN_eV": 0.09, "a_lower_form_one_hop_away": {"hop": "H moves among the metals", "barrier_in_r²SCAN_eV": 0.27, "formation_energy_eV": {"r²SCAN": 1.62, "HSE06": 1.39, "DD-PBE0": 1.01, "HISS": 0.93, "HSE06, relaxed": 1.36}}, "to_add_for_a_free_energy_eV": {"for its H, against 0.05 bar of H₂": {"100 °C": 0.3}}}, {"charge": "−1", "searched_as": "a hydroxyl beside two trapped electrons", "starting_structures": "96, of which 65 gave electrons to the conduction band, 8 went to another place or bonding and 1 trapped their charge elsewhere in the film. The structure given was relaxed from a minimum of another search in this cell", "hydrogen_is": "a hydroxyl", "hydrogen": [{"nearest_O_Å": 0.976, "next_O_Å": 2.0, "between_those_O_Å": 2.91, "nearest_O's_metals": "Ga at 1.91 Å (4 O)", "Bader_charge_e": 0.56}], "trapped_electrons": {"of_the_highest_filled_level": "In with 5 O has 19% (and gains 0.52 e), In with 4 O has 18% (and gains 0.52 e)", "closest_of_those_metals": "In–In at 2.86 Å, against 3.51 in the perfect film"}, "from_the_chosen_site_Å": 2.76, "film's_change": {"furthest_move": "O by 1.47 Å", "move_over_0.5_Å": "1 O and 1 In", "bonds_broken": "3 In–O", "bonds_made": "3 In–O"}, "atoms_within_3.5_Å_xyz": "H 0.00 0.00 0.00; O -0.76 0.25 -0.56; O 1.41 0.34 1.38; Ga -0.78 -1.00 -2.00; In 0.39 2.18 1.05; Ga -1.10 -2.14 0.90; O -0.48 -2.43 -0.83; O 1.22 2.07 -1.19; O -1.22 1.34 2.10; In 2.18 0.21 -1.80; Ga 0.94 -0.60 2.89; O -0.05 -2.03 2.38; O 0.65 -0.57 -3.08; O -2.77 -1.47 0.78; In -2.97 0.66 1.11; Zn -0.24 2.31 -2.42; O 2.64 -1.80 -1.14", "H's_wavenumbers_cm⁻¹": [3509, 1052, 762], "trapped_electrons'_Kohn–Sham_level_eV": {"r²SCAN": -0.11, "HSE06": -0.61, "DD-PBE0": -1.37, "HISS": -1.05, "HSE06, relaxed": -0.78}, "formation_energy_eV": {"r²SCAN": 0.52, "HSE06": 0.29, "DD-PBE0": -0.06, "HISS": 0.09, "HSE06, relaxed": 0.24}, "of_which_the_images'_correction_in_r²SCAN_eV": 0.06, "to_add_for_a_free_energy_eV": {"for its H, against 0.05 bar of H₂": {"100 °C": 0.45}}, "relaxed_at_+1,_in_r²SCAN_at_the_lower_cutoff": {"over_the_form_given_at_+1_eV": 0.72, "film's_furthest_atom_from_its_first_place_Å": 1.22}}], "level_(+1/−1)_from_the_conduction_edge_eV": {"r²SCAN": 0.66, "HSE06": 0.46, "DD-PBE0": 0.1, "HISS": 0.15, "HSE06, relaxed": 0.42}, "that_level_with_each_form_at_−1_eV": {"searched as H⁻ on metal": {"r²SCAN": 1.28, "HSE06": 1.11, "DD-PBE0": 0.73, "HISS": 0.72, "HSE06, relaxed": 1.06}, "searched as a hydroxyl beside two trapped electrons": {"r²SCAN": 0.66, "HSE06": 0.46, "DD-PBE0": 0.1, "HISS": 0.15, "HSE06, relaxed": 0.42}}, "that_level_with_the_lower_forms_one_hop_away_eV": {"r²SCAN": 0.66, "HSE06": 0.46, "DD-PBE0": 0.1, "HISS": 0.15, "HSE06, relaxed": 0.42}, "stable_charge_at_the_conduction_edge,_before_any_hop": {"r²SCAN": "+1", "HSE06": "+1", "DD-PBE0": "+1", "HISS": "+1", "HSE06, relaxed": "+1"}, "those_methods_agree_on_it": true, "repeats": [{"method": "r²SCAN in VASP 6.6.1, with its usual PAW potentials (In_d, Ga_d, Zn, O and H), at 600 eV and at the same k-point and structures. Where a filled level lies within 0.5 eV of the conduction edge, the lower of a singlet and a triplet is taken. A charged cell's PBEsol start warns of BRMIX, as it begins from neutral atoms. The gases, the alignment, the gap and the edge are VASP's own, the last two from a run at Γ alone.", "cell's_gap_eV": 1.37, "formation_energy_by_charge,_with_the_first_form_at_−1_eV": {"+1": -0.81, "−1": 1.78}, "level_(+1/−1)_with_the_first_form_at_−1,_from_the_conduction_edge_eV": 1.3}], "notes": ["In the second form at −1, in r²SCAN, the highest filled level lies over the conduction edge or within 0.3 eV of it, so in a larger cell the band may take its electrons."], "note_on_the_runs": "A run of rough relaxations has up to four, with the time of all and the steps of the longest.", "run_times": ["rough r²SCAN relaxations of a search, in our DFT code, 60 runs (174 to 175 atoms): 81 to 3,702 s each on 4 vCPUs (AMD EPYC, Intel Xeon).", "relaxations with a learned potential, and not DFT, 2 runs (175 atoms): 5 to 7 s each on one shared H100.", "r²SCAN relaxation and single point, in our DFT code, 4 runs (174 to 175 atoms): 170 to 777 s each on 8 vCPUs (AMD EPYC, Intel Xeon).", "single points in HSE06, DD-PBE0, HISS, with the search for lower states, in our DFT code, 4 runs (174 to 175 atoms): 42 to 58 s each on one H100.", "HSE06 relaxation and single point, in our DFT code, 4 runs (174 to 175 atoms): 24 to 34 s each on one H100.", "r²SCAN force constants by finite differences, in our DFT code, 3 runs (175 atoms): 201 to 391 s each on 8 vCPUs (AMD EPYC).", "the molecule H₂ in each method, in our DFT code (2 atoms): 179 s on 8 vCPUs (AMD EPYC).", "single points in r²SCAN, HSE06, DD-PBE0, HISS, with the search for lower states, in our DFT code (174 atoms): 135 s on one H100.", "single points in HSE06, with the search for lower states, in our DFT code (174 atoms): 41 s on one H100."]}